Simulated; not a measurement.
{"formula": "V2O5", "space_group": "Cmcm", "property": "point defect", "of": {"defect": "Si on V's site"}, "method": {"name": "r²SCAN+rVV10 supercell at one k-point, searched from several starting structures in PBEsol, corrected for its size, and set against HSE06's band edges", "program": "VASP 6.6.1, with our DFT code for the band edges and the permittivity, and pydefect 0.10.1 for the correction", "known_error": "Twenty-four acceptors' levels were 0.26 eV from measured ones on average, and mostly too deep; formation energies were 0.5 eV off for Schottky and Frenkel pairs, nearly all in halides, and a like calculation of neutral oxygen vacancies was 0.8 eV off."}, "notes": ["Charges from +3 to −1 were calculated, in a supercell of 70 atoms whose images lie 9.7 Å apart. There, at one mean-value k-point, away from Γ, VASP relaxed 16 defect structures with PBEsol, and then, with r²SCAN+rVV10, the best at each charge that the defect held. A relaxation stops, often at its first step in the second functional, once it is predicted to gain under 4 meV more in the first or 8 meV in the second, and that gain is counted. One that runs out of steps may have up to 50 meV left. The size correction (after Kumagai and Oba) uses a static permittivity of 3.4 to 17.3 by axis.", "This Si has no valence electron left to give once the defect's charge is −1, so at +1 the further holes are on the host's atoms. Only the nearest neighbours are listed, so longer bonds may be left out.", "The remaining notes are on the crystal's structure and ground state.", "In our tests on thirteen oxides of pentavalent V, the gap in r²SCAN was from 13% narrower than the measured one to 30% wider, and more often wider."], "caution": "Some of these results are doubtful; see the notes after them.", "structure": {"cell": {"a": 3.529, "b": 9.737, "c": 11.371}, "sites": [["V", "8f", 0, 0.2031, 0.1047], ["O", "4c", 0, 0.2706, 0.25], ["O", "8f", 0, 0.0433, 0.1197], ["O", "8f", 0, 0.2506, 0.5682]], "relaxed_in": "r²SCAN+rVV10", "starting_structure": "a calculated one from the Alexandria database"}, "values": {"stable_charges": null, "transition_levels": null}, "ground_state": {"method": "r²SCAN+rVV10", "program": "our DFT code", "energy_above_hull_meV_per_atom": 58, "magnetic_order": "none"}, "notes_on_the_results": {"notes": ["The band edges are HSE06's, by our DFT code, 3.7 eV apart. Aligned by the mean electrostatic potential, HSE06's valence-band top lies 0.62 eV below r²SCAN+rVV10's, and its conduction-band bottom 0.63 eV above r²SCAN+rVV10's, whose gap is 2.46 eV with the supercell's settings. Unless it is said below, a deep level stays put while those edges move, so its depth changes by that edge's shift.", "The defect's levels aren't settled, since at a charge of +3 and +2 the whole cell rearranged. Started from the same rearrangement, the perfect supercell gains nothing that matters in PBEsol, so the rearrangement is the defect's own, and reaches too far for this cell.", "The study goes on without counting those runs of the defect, so none of the numbers below is settled. That leaves no calculated state at a charge of +3 and +2, though one there may be stable. It may lie far lower, so any formation energy below may be far too high, and any charge beyond those that were calculated is a guess. As the Fermi level rises through the gap, the defect's charge goes from +1 to −1. (+1/−1) lies 2.04 eV above the valence-band top and 1.66 eV below the conduction-band bottom. It takes more than one electron at once (negative U), and there the charge 0 lies 0.42 eV higher. A missing state could only deepen the acceptor level.", "At a charge of −1, it has 5 O at 1.65 to 1.78 Å, where V had 4 O at 1.57 to 1.87 Å, and lies 0.4 Å off the site, and one V atom has moved 0.9 Å towards the defect's site. At a charge of +1, it has 5 O at 1.67 to 1.75 Å, where V had 4 O at 1.57 to 1.87 Å, and lies 0.3 Å off the site, and 3 O atoms have moved 0.6 to 0.7 Å off their sites, and two O have formed a bond of 1.46 Å.", "Formation energy, not settled: 2.06 eV with the Fermi level in mid-gap (0.21 eV at the valence-band top and 0.59 eV at the conduction-band bottom), with chemical potentials, counted from the elements at 0 K, of −8.83 eV for Si and −8.16 eV for V, in equilibrium with solid V₃O₇ from the Materials Project and solid SiO₂ from the Materials Project. By these energies the crystal can't form from O₂ at 1000 K and 1 bar (−1.10 eV for O), so the growth that needs the least of that gas is taken, whether or not it is the best.", "At a charge of 0 the defect can capture an electron from the conduction-band bottom, which frees 2.08 eV. Its luminescence isn't settled, since its levels aren't, so these numbers are only for information. The atoms then move, by 2.7 amu^½ Å in mass-weighted distance, and give 1.01 eV to phonons, so the emission peaks at 1.07 eV. Of that relaxation, 0.15 eV is the correction for the cell's size, mostly for the ions' polarisation beyond it. The motion and its forces are only those within the cell. By the forces that set off that motion, the phonons' mean energy is 76 meV, and so the Huang–Rhys factor is 13. That makes the band 0.65 eV wide at half its height in the cold, and 0.69 eV at 300 K. The two states' parabolas cross 0.28 eV up, which is the classical barrier to capture without light. Any error in HSE06's gap passes into these energies. This capture is at the level (0/−1), 1.62 eV above the valence-band top and 2.08 eV below the conduction-band bottom. That isn't among the levels above, since the state at a charge of 0 misses being stable by 0.42 eV where it comes nearest. In that state, with one unpaired electron and 65% of the atoms' spin on two O, it has 5 O at 1.68 to 1.77 Å, where V had 4 O at 1.57 to 1.87 Å, and lies 0.3 Å off the site, and one V atom has moved 1.0 Å towards the defect's site.", "At a charge of +3 and +2 at least one starting structure didn't settle, or rearranged the whole cell, and is left out.", "These further numbers aren't settled. States at a charge of +3 and +2 aren't counted, since the whole cell rearranged. If they are counted, then by r²SCAN+rVV10's own states, at +3, +2, +1, 0 and −1, (+2/+1) lies 1.22 eV above the valence-band top, and the uncounted state at a charge of +3 misses being stable by 0.26 eV.", "The remaining notes are on the crystal's structure and ground state.", "The crystal lies 58 meV per atom above another structure of this formula, one from our own calculations in space group P4/n.", "Another structure of this formula, a measured one (COD 2020756) in space group Pmmn, lies 44 meV per atom below the crystal."]}, "run_times": {"this_property": ["Our DFT code, r²SCAN single point, 2 runs (14 atoms): 4 s (48 k-points) and 14 s (192 k-points) on 4 vCPUs (AMD EPYC).", "Our DFT code, r²SCAN single point with band energies, 4 runs (14 atoms, 48 k-points): from 6 s (bands at 10 k-points) to 15 s (bands at 77 k-points) on 4 vCPUs (AMD EPYC), summing to 40 s.", "Our DFT code, HSE06 single point with band energies (14 atoms, 54 k-points, bands at 5 k-points): 76 s on 16 vCPUs (AMD EPYC).", "Our DFT code, r²SCAN single point with band energies (14 atoms, 96 k-points, bands at 4 k-points): 9 s on 4 vCPUs (AMD EPYC).", "Our DFT code, r²SCAN DFPT Γ-point phonons, permittivity and Born charges with their ground state (14 atoms, 80 k-points, further k-points of its own for the field's response): 30 s on 16 vCPUs (Intel Xeon).", "pydefect, finite-size charge corrections, 20 runs: 2 to 4 s each on 4 vCPUs (AMD EPYC), summing to 58 s.", "Its runs, timed or not, include those on the perfect crystal, and any on an element, but not those behind its hull of competing phases."]}}